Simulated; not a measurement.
{"formula": "MnSb4S7", "space_group": "C2/m", "property": "effective masses", "method": {"name": "r²SCAN+rVV10 without spin–orbit coupling or phonons, as the bare bands' conductivity masses, averaged over each edge's carriers at 300 K", "program": "The DFT code and BoltzTraP2 26.3.1", "known_error": "We have no test on magnets, whose masses depend strongly on the functional."}, "notes": ["The layers lie in the ab plane.", "A carrier's mass is the harmonic mean over directions.", "The distance to the next band is the least at one k-point, among the states within 0.1 eV of the edge.", "The masses are averaged over magnetic domains.", "Spin–orbit coupling on its heavy atoms can change the masses markedly.", "The moments are held in their order, which a real crystal may have lost at 300 K. Another order, even of nearly the same energy, can halve or double a heavy mass.", "The remaining notes are on the crystal's structure and ground state.", "A non-collinear magnetic order, of which none was calculated, may be lower.", "Without a U, the gap in r²SCAN+rVV10 of a compound with moments on an open d shell can be several times too narrow.", "With spin–orbit coupling a gap in r²SCAN+rVV10 is usually too narrow, so it needn't be nearer the real one than the gap without.", "r²SCAN+rVV10 can choose the wrong magnetic order, or give one to a crystal that really has none."], "caution": "Some of these results are doubtful; see the notes after them.", "structure": {"cell": {"a": 12.664, "b": 3.867, "c": 11.954, "beta": 104.56}, "sites": [["Mn", "2a", 0, 0, 0], ["Sb", "4i", 0.1232, 0, 0.4339], ["Sb", "4i", 0.3255, 0, 0.1546], ["S", "2d", 0, 0.5, 0.5], ["S", "4i", 0.0314, 0, 0.8047], ["S", "4i", 0.2545, 0, 0.6334], ["S", "4i", 0.3513, 0, 0.9545]], "relaxed_in": "r²SCAN+rVV10", "starting_structure": "a calculated one, made by putting other elements into a structure from the Materials Project or the Crystallography Open Database and relaxing it with the learned potential PET-OMat"}, "values": {"electron_mass_mₑ": 0.25, "electron_masses_by_direction_mₑ": {"along b": 0.15, "along a": 0.2, "normal to the ab plane": 1.5}, "electron_mass_within_layers_mₑ": 0.17, "electron_density_of_states_mass_mₑ": 0.32, "effective_density_of_conduction_states_at_300_K_per_cm3": 4.4e+18, "distance_to_the_next_conduction_band_of_its_spin_eV": 0.29, "hole_mass_mₑ": 1.1, "hole_masses_by_direction_mₑ": {"at 8° from [10−1]": 0.7, "along b": 1.5, "at 11° from [101]": 1.6}, "hole_mass_within_layers_mₑ": 1.1, "hole_density_of_states_mass_mₑ": 1.9, "effective_density_of_valence_states_at_300_K_per_cm3": 6.4e+19, "distance_to_the_next_valence_band_of_its_spin_eV": 0.04}, "ground_state": {"method": "r²SCAN+rVV10", "program": "dft", "energy_above_hull_meV_per_atom": 21, "magnetic_order": "antiferromagnetic"}, "notes_on_the_results": {"notes": ["HSE06 puts a band edge in another valley, so the masses may differ from these.", "The magnetic cell is twice as large as the crystal's primitive cell. That folds the bands, so the next band can be the same one, brought from another wavevector."]}, "run_times": {"this_property": ["r²SCAN+rVV10 single point with band energies, 7 runs (24 atoms, 90 k-points, spin-polarised): from 23 s (bands at 1 k-point) to 1.8 min (bands at 277 k-points) on 16 vCPUs (AMD EPYC), summing to 8.3 min.", "BoltzTraP2, band interpolation and Boltzmann transport (24 atoms, 12 bands, 591 irreducible k-points): 34 s on 4 vCPUs (AMD EPYC).", "Together these used 2.2 vCPU-hours."]}}